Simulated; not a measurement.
{"formula": "Cu12Sb4S13", "space_group": "I-43m", "property": "relaxed structure and ground state", "method": {"name": "LAK", "program": "VASP 6.6.1", "in_general": "The crystal is relaxed with density functional theory in VASP, a plane-wave PAW code, using LAK, a meta-GGA functional, with spin. DFT starts from a learned potential's guess (PET-MAD or PET-OMat) where that lies near the starting structure, and from the starting structure too where the guess goes far. A few collinear magnetic orders are tried wherever a moment survives, and the relaxation keeps the starting symmetry unless such an order lowers it. All this is at 0 K, for perfectly ordered crystals, without zero-point energy, spin–orbit coupling, a Hubbard U or long-range dispersion forces. VASP gives the energies, forces and stresses, and our own optimiser moves the atoms and the cell, with the stress corrected for the finite cutoff.", "caveats": ["The ground state's runs didn't search the filling of the open d or f shell, so a state of lower energy, perhaps with a gap, may have been missed."]}, "caution": "Some of these results are doubtful; see the notes after them.", "values": {"volume_Å3_per_atom": 20.24, "density_g_per_cm3": 4.71, "formation_energy_eV_per_atom": -0.361, "band_gap_eV": 0.0, "magnetic_order": "ferromagnetic", "net_spin_moment_μB_per_formula_unit": 2.0, "largest_atomic_spin_moment_μB": 0.18}, "structure": {"cell": {"a": 10.549}, "sites": [["Cu", "12d", 0.25, 0.5, 0], ["Cu", "12e", 0.2234, 0, 0], ["Sb", "8c", 0.2323, 0.2323, 0.2323], ["S", "2a", 0, 0, 0], ["S", "24g", 0.1168, 0.1168, 0.6359]], "relaxed_in": "LAK", "starting_structure": "a measured one from the Crystallography Open Database", "before_relaxation": {"space_group": "I-43m", "cell": {"a": 10.329}, "sites": [["Cu", "12d", 0.25, 0.5, 0], ["Cu", "12e", 0.2178, 0, 0], ["Sb", "8c", 0.2313, 0.2313, 0.2313], ["S", "2a", 0, 0, 0], ["S", "24g", 0.116, 0.116, 0.6369]]}}, "measured": ["Measured at 295 K: a = 10.329 Å (Pfitzner et al., Acta Crystallographica B, 1997; COD 2101864). The relaxed volume is 6.5% larger. In the measured cell, the relaxed fractional coordinates put every atom within 0.06 Å of its measured place."], "notes_on_the_results": {"notes": ["Relaxed Cu₁₂Sb₄S₁₃: space group I-43m, 29 atoms in the primitive cell, 20.24 Å³ per atom, 4.71 g/cm³", "Neighbours: Cu1 has 4 S at 2.36 Å [CuS₄ tetrahedron]. Cu2 has 3 S (2 at 2.29 and 1 at 2.36 Å) [distorted CuS₃ trigonal plane]. Sb has 3 S at 2.47 Å [SbS₃ trigonal pyramid]. S1 has 6 Cu at 2.36 Å. S2 has 3 Cu (1 at 2.29 and 2 at 2.36 Å) and 1 Sb at 2.47 Å. The shortest Cu–Cu distance is 3.33 Å and Cu–Sb 3.47 Å.", "Formation energy: −0.361 eV per atom, from fcc Cu (space group Fm-3m), rhombohedral Sb (space group R-3m) and orthorhombic S₈ (space group Fddd).", "Magnetism: ferromagnetic, with a net moment of 2.00 μB per formula unit (μ₀M = 0.040 T). The moments within atomic spheres, whose radii are about 0.4 of each atom's shortest bond and so grow with it, are Cu1 0.18, Cu2 0.05, S2 0.04 μB. DFT often gives a metal weak moments that the real one lacks, so these may not be real.", "This is the lowest state found from 13 collinear starts. On the structure relaxed from parallel spins, rougher runs with fewer k-points give the states these energies in meV per magnetic atom: parallel, 0; no moments, +11.4. With the full k-points, and relaxed only where that promised a gain, the best other state lies 11.5 meV per magnetic atom higher. The atoms that count as magnetic here are half of the Cu.", "The Cu ions lie on a symmetry axis with their d level partly filled. Uniform strains that split it led to no clearly lower state, but no run started from a Jahn–Teller distortion that alternates from ion to ion. So LAK could have missed a gap that needs such a distortion, or an order of the orbitals or charges.", "Band gap (LAK): none, so it is a metal. Its Fermi level lies about 0.2 eV below a gap of about 1.5 eV, with 2 holes between them for every 29 atoms. The density of states at the Fermi level, averaged over about 0.1 eV, is 0.59 per eV per atom. Its spin polarisation is 90%, in favour of the minority spin. It is a half-metal: the majority spin has a gap of 1.76 eV, with the Fermi level 0.09 eV above the gap's lower edge. But the average reaches an edge of that gap, so the polarisation isn't a half-metal's 100% in the other spin, and the crystal may only be near one."]}, "run_times": {"this_calculation": ["VASP, LAK single point, 3 runs (29 atoms, light settings): from 7.1 min (2×2×2 k-mesh, spin-polarised) to 14 min (3×3×3 k-mesh, spin-polarised) on 4 vCPUs (AMD EPYC), summing to 34 min.", "VASP, LAK single point, 14 runs: from 6.9 min (29 atoms, 3×3×3 k-mesh, spin-polarised, light settings) to 37 min (58 atoms, 32 k-points, spin-polarised, light settings) on 16 vCPUs, summing to 3.4 h.", "The learned potential PET-OMat, finite-difference Hessian to precondition DFT's relaxation (29 atoms): 8 s on 4 vCPUs (Intel Xeon).", "VASP, LAK relaxation (29 atoms, 32 k-points, spin-polarised, 6 steps): 54 min on 16 vCPUs (AMD EPYC).", "VASP, LAK single point with band energies (29 atoms, 5×5×5 k-mesh, bands at 29 k-points, spin-polarised): 46 min on 16 vCPUs (AMD EPYC).", "Together these used 84 vCPU-hours."]}}